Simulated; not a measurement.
{"formula": "Y2MgRh2", "space_group": "C2/c", "property": "Bader charges", "method": {"name": "r²SCAN, with Bader's analysis of the density", "program": "our DFT code", "known_error": "In our tests on over 100 crystals, our DFT code's and VASP's mean charges of an element differed by 0.01 e in the median, and by about 0.3 e at most, in perchlorates, where our DFT code's match a calculation with all the electrons."}, "notes": ["A Bader charge is not an oxidation state: in a salt it's usually smaller, and in an alloy it also counts how the atoms share the space.", "Our own script averages the atoms' charges, and gives any maximum of the density on a bond between two like atoms of a non-metal or metalloid to those atoms.", "Electrons between the atoms, as in an electride, count as an atom's unless the density has a maximum there."], "structure": {"cell": {"a": 10.31, "b": 5.43, "c": 7.888, "beta": 107.73}, "sites": [["Y", "8f", 0.1473, 0.1492, 0.1494], ["Mg", "4e", 0, 0.6361, 0.25], ["Rh", "8f", 0.1364, 0.3487, 0.5133]], "relaxed_in": "r²SCAN", "starting_structure": "a calculated one from the Alexandria database"}, "values": {"mean_charges_e": {"Y": 1.56, "Mg": 1.35, "Rh": -2.24}, "mean_basin_volumes_Å3": {"Y": 16.9, "Mg": 7.9, "Rh": 31.8}}, "ground_state": {"method": "r²SCAN", "program": "our DFT code", "energy_above_hull_meV_per_atom": 33, "magnetic_order": "none"}, "notes_on_the_results": {"notes": ["The remaining notes are on the crystal's structure and ground state.", "Another structure of this formula, one from Alexandria in space group Immm, lies 32 meV per atom below the crystal."]}, "run_times": {"this_property": ["Our DFT code, r²SCAN single point with Bader charges (10 atoms, 450 k-points): 34 s on 16 vCPUs (Intel Xeon)."]}}